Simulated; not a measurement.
{"step": "cod* + O* → cyclo[CCH2CH2CHCHCH2CH2CH]* + OH*", "abbreviations": {"cod": "1,5-cyclooctadiene, C8H12"}, "face": "Ir(111)", "about": "Part of a network of reactions for the thermal atomic layer deposition of Ir on itself. The slab was cut from the crystal at rev-vdW-DF2's lattice (a = 3.859 Å), and is 11.1 Å thick, with its lowest 67% of atoms held. In rev-vdW-DF2's tests of this slab with Cl, CO and an adatom, a finer k-mesh than the energies' moved an energy of adsorption by up to 0.02 eV (1.0%), a wider cell (where the site was the same) by 0.05 eV (2.3%), and more held layers by 0.06 eV (2.9%), where the percentages are of those energies' mean size.", "method": "Plane-wave PAW DFT in our DFT code. rev-vdW-DF2 made the structures and vibrations, from starts that learned potentials proposed, and r²SCAN+rVV10, optB88-vdW and RPBE are single points on those structures. optB88-vdW is close kin to rev-vdW-DF2, so their agreement shows little, and RPBE has no dispersion, so it binds large fragments too weakly. A star marks what is adsorbed. Each fragment is alone in its cell on a clean face, where a film that grows is crowded and rough. Energies are electronic, with no zero-point energy unless they say so. The slab is Ir96, with its lowest 64 atoms held, in a cell of 1.03 nm² by 30 Å, with a dipole correction. Its k-mesh is 2×2 shifted for structures and 3×3 shifted for energies, which are extrapolated from a Gaussian smearing of 0.2 eV. Each energy had a search for lower electronic states. rev-vdW-DF2's also tested for a magnet, and the other methods have spin only where it found one. Wavenumbers are with the slab held still, so by the reduced mass the stretch of a bond to one of its atoms is too low, by up to about half where that atom is much the lighter. Reactants and products are each at their lowest found, and apart, from runs that aren't among those timed here. Atoms count as bonded within 1.22 times the sum of their covalent radii plus 0.1 Å, and hollows of different stacking aren't told apart.", "search": "The learned potential PET-MAD began 18 scans and 40 guesses with the bonds half made, and refined the lowest, which it also tried at 24 other places. Another learned potential climbed from 32 copies of the lowest tops. DFT tried 2 of the lowest paths, and a lower one may exist. Moves between sites and conformers are taken to be faster than the step. One calculator jumped between all these structures, which is the likely cause of any warning on its trajectory's energy.", "known_errors": ["Against 15 barriers of small molecules on Ru, Rh, Ir and NiAl, derived from measurements (three are those of functionals that match molecular beams, one of them RPBE), the mean absolute error was 0.41 eV (46% of the mean size) in rev-vdW-DF2, 0.50 (55%) in r²SCAN+rVV10, 0.35 (39%) in optB88-vdW and 0.16 (18%) in RPBE. On average rev-vdW-DF2 put the 7 from the gas 0.56 eV (77%) too low, the 5 splittings on the surface 0.29 eV (31%) too low and the 3 recombinations 0.28 eV (22%) too high. In rev-vdW-DF2, 29 differences between them of over 0.2 eV (0.87 on average) were 58% off, and 86% had the right sign. So rev-vdW-DF2 missed our pass mark (0.2 eV and 25%, with differences under 50% off and 85% right in sign). RPBE met it. Trends between faces are barely tested. No measured case had a halogen, a precursor or a large ligand, or was on Mo or a silicide.", "A random 162 steps were searched again on PET-MAD alone, about three times as hard and from another seed. In rev-vdW-DF2 its top was over 0.1 eV lower (about 14% of a typical barrier) in 24, and that much higher in 11. Only 10 of the lower ones were converged saddles that lead to the products, and those were at most 0.5 eV lower.", "As a test of the program alone, VASP made r²SCAN+rVV10 single points on the same structures for 1099 steps of smaller fragments without spin. Its barriers differed from our DFT code's by a mean 0.004 eV (0.6% of their mean size), and by at most 0.03."], "outcome": "The top is a saddle that was converged on DFT's forces, with a negative curvature along its mode. DFT relaxations from its two sides gave the structures before and after it. Those could stop at 0.05 eV/Å, so either may be a shelf and no true minimum.", "top_above_the_reactants_eV": {"rev-vdW-DF2": 0.96, "r²SCAN+rVV10": 1.04, "optB88-vdW": 1.01, "RPBE": 1.02, "range": "0.08 eV, 8% of their mean size (0.08 eV without RPBE)"}, "reaction_energy_eV": {"rev-vdW-DF2": -0.17, "r²SCAN+rVV10": -0.17, "optB88-vdW": -0.1, "RPBE": -0.15, "range": "0.07 eV, 47% of their mean size (0.07 eV without RPBE)", "signs": "agree"}, "rates": {"about": "By transition-state theory, at kT/h over the highest in free energy of the top and the two sides, with no tunnelling, diffusion or count of equivalent paths. Where two fragments meet, a constant is per site, and is to be multiplied by both coverages. The adsorbate's atoms vibrate harmonically on a rigid slab, with imaginary modes and those under 50 cm⁻¹ raised to that, which understates the entropy of what is loosely bound.", "°C": [200, 300, 400], "forward": {"rev-vdW-DF2_zero_point_change_to_the_top_eV": -0.16, "rev-vdW-DF2_prefactor_over_the_top_at_300_°C_per_s": "6.5e+12", "log10_rate_constant_per_s": {"rev-vdW-DF2": [4.2, 5.8, 6.9], "r²SCAN+rVV10": [3.4, 5.1, 6.3], "optB88-vdW": [3.7, 5.4, 6.5], "RPBE": [3.6, 5.2, 6.4], "range": [0.8, 0.7, 0.6], "range_without_RPBE": [0.8, 0.7, 0.6]}}, "backward": {"rev-vdW-DF2_zero_point_change_to_the_top_eV": -0.13, "rev-vdW-DF2_prefactor_over_the_top_at_300_°C_per_s": "7.1e+12", "log10_rate_constant_per_s": {"rev-vdW-DF2": [2.3, 4.1, 5.5], "r²SCAN+rVV10": [1.4, 3.4, 4.8], "optB88-vdW": [2.5, 4.3, 5.6], "RPBE": [1.8, 3.7, 5.1], "range": [1.1, 0.9, 0.8], "range_without_RPBE": [1.1, 0.9, 0.8]}}}, "in_rev-vdW-DF2": {"apart": {"cod*": "C to 1 Ir (×4)", "O*": "O to 3 Ir", "cyclo[CCH2CH2CHCHCH2CH2CH]*": "C to 2 Ir; C to 1 Ir (×3)", "OH*": "O to 2 Ir"}, "along_the_path": {"before": {"eV_against_the_top_on_the_structures_mesh": -0.82, "parting_C13–H14_Å": 1.1, "forming_H14–O21_Å": 2.21, "bonded": "C to 1 Ir (×4); O to 3 Ir"}, "top": {"eV_against_the_top_on_the_structures_mesh": 0.0, "parting_C13–H14_Å": 1.33, "forming_H14–O21_Å": 1.28, "bonded": "C to 1 Ir (×4); O to 2 Ir"}, "after": {"eV_against_the_top_on_the_structures_mesh": -0.9, "parting_C13–H14_Å": 2.47, "forming_H14–O21_Å": 0.98, "bonded": "C to 1 Ir (×3); C to 2 Ir; O to 2 Ir"}}, "at_the_top": {"bonds_to_the_slab_Å": {"C1–Ir(s)": [2.21], "C3–Ir(s)": [2.2], "C11–Ir(s)": [2.16], "C13–Ir(s)": [2.04], "O21–Ir(s)": [2.06, 2.08]}, "own_bonds_Å": {"C1–C3": 1.42, "C3–C5": 1.5, "C5–C8": 1.53, "C8–C11": 1.52, "C11–C13": 1.5, "C13–H14": 1.33, "C13–C15": 1.51, "C1–C18": 1.5, "C15–C18": 1.54}, "bader_charge_e": -0.66, "bader_charges_e": {"C1": -0.08, "C3": -0.08, "C5": 0.05, "C8": 0.05, "C11": -0.11, "C13": -0.25, "C15": 0.05, "C18": 0.05, "O21": -0.82}, "work_function_eV": {"clean": 5.75, "with_it": 4.42}, "d_band_centre_of_the_bonded_atoms_when_clean_eV": -2.13, "largest_move_of_a_slab_atom_Å": 0.31, "wavenumbers_cm-1": "1379i 106 112 140 144 190 230 279 282 304 316 347 389 427 458 520 557 572 615 703 716 763 789 808 851 897 918 956 977 1000 1015 1043 1080 1124 1137 1176 1187 1204 1220 1248 1263 1272 1292 1321 1331 1341 1347 1380 1384 1409 1440 1453 2765 2796 2821 2829 2860 2886 2893 2905 2919 2953 2956", "structure_Å": "C1 0.00 0.00 2.32; H2 -1.09 0.19 2.24; C3 0.74 1.22 2.32; H4 0.07 2.10 2.25; C5 2.01 1.64 3.00; H6 2.40 2.51 2.41; H7 1.72 2.08 3.97; C8 3.16 0.66 3.23; H9 3.00 0.13 4.18; H10 4.08 1.26 3.37; C11 3.46 -0.38 2.15; H12 4.51 -0.70 2.29; C13 2.60 -1.59 2.05; H14 3.47 -2.58 1.96; C15 1.62 -1.92 3.15; H16 1.50 -3.02 3.20; H17 2.05 -1.61 4.11; C18 0.21 -1.32 3.00; H19 -0.26 -1.25 4.01; H20 -0.42 -2.06 2.45; O21 4.45 -3.33 1.61; Ir(s) 0.81 0.35 0.29; Ir(s) 3.62 0.30 0.11; Ir(s) 2.19 -2.01 0.09; Ir(s) 5.06 -2.13 0.02; Ir(s) 3.65 -4.43 0.07"}}, "run_times": ["a search for a fragment's poses with the learned potential PET-MAD (116 atoms): 300 s on 16 vCPUs (AMD EPYC).", "a search for a step's saddles with the learned potential PET-MAD (117 atoms): 2,525 s on 16 vCPUs (AMD EPYC).", "rev-vdW-DF2 search for a saddle and its ends in our DFT code, with the learned potential PET-MAD choosing the steps (117 atoms): 1,118 s on 16 vCPUs (AMD EPYC).", "rev-vdW-DF2 relaxation of a slab in our DFT code (96 atoms): 58 s on 16 vCPUs (AMD EPYC).", "rev-vdW-DF2 single point on a slab in our DFT code, with a search for lower electronic states, 3 runs (96 to 117 atoms): 37 to 683 s each on 16 vCPUs (AMD EPYC).", "r²SCAN+rVV10 single point on a slab in our DFT code, with a search for lower electronic states, 2 runs (96 to 117 atoms): 276 to 378 s each on 16 vCPUs (AMD EPYC).", "optB88-vdW single point on a slab in our DFT code, with a search for lower electronic states, 2 runs (96 to 117 atoms): 70 to 106 s each on 16 vCPUs (AMD EPYC).", "RPBE single point on a slab in our DFT code, with a search for lower electronic states, 2 runs (96 to 117 atoms): 52 to 94 s each on 16 vCPUs (AMD EPYC).", "searches for saddles and their ends with a learned potential, and not DFT (117 atoms): 14 s on one shared H100.", "rev-vdW-DF2 force constants of an adsorbate by finite differences in our DFT code, 4 runs (117 atoms): 1,062 to 1,169 s each on 16 vCPUs (AMD EPYC)."]}